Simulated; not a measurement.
{"formula": "Tl4Si5O12", "space_group": "C2/c", "property": "surface energy and band edges", "of": {"face": "(1 1 0)", "termination": "Tl, with Tl (out of TlO) at 0.28 Å, O (out of TlO) at 0.78 Å, Tl at 1.47 Å, O at 1.56 Å, SiO2 at 1.72 Å, SiO at 2.32 Å, O at 2.65 Å, O at 2.92 Å and TlSi2O at 3.19 Å beneath it as cut"}, "method": {"name": "r²SCAN on a slab", "program": "dft"}, "notes": ["The cut isn't flat, but goes round some atoms.", "The cut breaks 6.1 Tl–O (2.47 to 2.68 Å) and 2.0 Si–O (1.63 Å) bonds per nm², for the two new faces together.", "The slab is bare and stoichiometric. A learned potential (PET-OMat) chose its cut and starting positions, from which r²SCAN relaxed it.", "The values leave out spin–orbit coupling.", "The remaining notes are on the crystal's structure and ground state.", "The gap in r²SCAN is typically 20 to 30% too narrow, by our tests.", "With spin–orbit coupling a gap in r²SCAN is usually too narrow, so it needn't be nearer the real one than the gap without."], "caution": "Some of these results are doubtful; see the notes after them.", "values": {"surface_energy_J_per_m2": null, "ionisation_energy_eV": null, "electron_affinity_eV": null}, "structure": {"cell": {"a": 9.233, "b": 11.665, "c": 13.212, "beta": 94.71}, "sites": [["Tl", "8f", 0.1018, 0.0297, 0.3771], ["Tl", "8f", 0.1683, 0.202, 0.6307], ["Si", "4e", 0, 0.4899, 0.25], ["Si", "8f", 0.0574, 0.3048, 0.0814], ["Si", "8f", 0.2261, 0.3926, 0.8974], ["O", "8f", 0.0512, 0.4127, 0.1588], ["O", "8f", 0.0936, 0.238, 0.4377], ["O", "8f", 0.1061, 0.3557, 0.9748], ["O", "8f", 0.1352, 0.4304, 0.7911], ["O", "8f", 0.1652, 0.0093, 0.0592], ["O", "8f", 0.1865, 0.2226, 0.1327]], "relaxed_in": "r²SCAN", "starting_structure": "a measured one from the Crystallography Open Database", "slab": {"atoms": 84, "thickness_A": 14.4, "surface_cell": {"a": 7.44, "b": 13.21, "gamma": 92.9}}}, "ground_state": {"method": "r²SCAN", "program": "dft", "energy_above_hull_meV_per_atom": 0, "magnetic_order": "none"}, "notes_on_the_results": {"notes": ["More than 3.5 Å below the face, neighbouring atoms move 0.6 Å against each other as the slab relaxes, so it may no longer be a piece of this crystal. So its figures are unreliable, and none is given as a value.", "The remaining notes are on the crystal's structure and ground state.", "The ground state's band edges weren't searched for again with spin–orbit coupling, so its gap with that may be too wide."], "on_the_method": {"known_error": "None applies, since it gives no value."}}, "run_times": {"this_property": ["The learned potential PET-OMat, first guess at the structure, which DFT may not use (42 atoms): 12 s on 4 vCPUs (Intel Xeon).", "The learned potential PET-OMat, screening and relaxations of candidate slabs, 4 runs: from 4.7 min (at most 128 atoms, 1 face) to 29 min (at most 128 atoms, 14 faces) on 16 vCPUs, summing to 51 min.", "r²SCAN relaxation in a fixed cell, 6 runs (cell with vacuum): from 51 s (84 atoms, 6 k-points, 10 steps) to 5.5 min (126 atoms, 4 k-points, 10 steps) on 16 vCPUs, summing to 13 min.", "r²SCAN single point, 11 runs: from 7 s (42 atoms, 24 k-points) to 82 s (126 atoms, 6 k-points, cell with vacuum) on 16 vCPUs, summing to 6.0 min.", "r²SCAN single point with band energies, 2 runs (126 atoms, 6 k-points, bands at 17 k-points, cell with vacuum): 91 s to 2.9 min each on 16 vCPUs.", "r²SCAN single point with band energies, 2 runs (42 atoms, bands at 1 k-point): 23 s (8 k-points) and 25 s (12 k-points) on 4 vCPUs (Intel Xeon).", "HSE06 single point with band energies (42 atoms, 8 k-points, bands at 3 k-points): 50 s on 32 vCPUs (Intel Xeon).", "HSE06 single point, 2 runs (84 atoms, 2 k-points, cell with vacuum): 66 to 76 s each on 16 vCPUs (AMD EPYC).", "Together these used 21 vCPU-hours.", "These runs were for 4 cuts of its faces together."]}}